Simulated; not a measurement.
{"material": "Pb(111) on NbB(010) (CrB structure)", "family": "metal films on borides", "design": {"metal": "Pb(111)", "substrate": "NbB(010)"}, "interface": "Pb(111) on NbB(010) (CrB structure)", "metal_structure": "fcc", "model": "A clean film on a clean face, at 0 K. It is strained to a common cell with at least six of its atoms to a layer, and never to a smaller one or a multiple of that, even where the two lattices match, so it usually meets the face at many different sites. The work of adhesion is the work to part them, or twice the metal's surface energy if that is less. The contact angle follows from it by the Young–Dupré equation.", "method": "r²SCAN+rVV10 with PAW at 450 eV, in the DFT code. The learned potential PET-MAD searched for the face's reconstruction and the film's placing, and DFT relaxed the lowest that it found, with the ceramic's lower half held and the film's outer layers rigid. There is no dipole correction. Each material's crystal and surface energy, and an insulator's band edges, were calculated once beforehand, and aren't among this design's timed runs.", "check_against_measurements": {"summary": "The work of adhesion was compared with published wetting, mostly read at second hand (Samsonov 1973, Passerone 2006 and 2007, and others). Nearly all is of liquid drops, whose works were divided by 0.78, the median ratio of the liquids' measured tensions to the calculated surface energies. On 18 pairs, changes were 1.21 J/m² off, against 1.36 for predicting none. All 18 were calculated to wet fully, though 13 were measured at over 90°, perhaps on oxidised faces. Each value is then twice the metal's surface energy, whatever the substrate. With one disputed pair, Cu on TiB₂, the method is no better than predicting no change. The height is unchecked. Those pairs are all on TiB₂, ZrB₂ and HfB₂, so the other borides are unchecked, as are films of Sb, Bi and compounds.", "properties": {"work of adhesion": {"bar": "missed, with an error in a change of 1.21 J/m² where at most 0.45 was allowed, and 55% of signs right where 80% were needed", "least_change_taken_as_resolved": "1.3 J/m²"}}}, "known_limit": "The work to part is the strained film's, while the metal's surface energy is the unstrained one. The contact angle, the cap on the work of adhesion and any interface energy therefore mix the two, and may be biased where the strain changes the film's area by over 5%, as it does in this cell. The size of that bias wasn't calculated.", "caution": "Some of these results are doubtful; see the notes after them.", "work_of_adhesion_J_per_m2": 0.93, "work_to_part_J_per_m2": 2.68, "work_to_part_before_sides_relax_J_per_m2": 3.16, "work_to_part_by_PET_MAD_J_per_m2": 2.27, "contact_angle_degrees": 0, "metal_surface_energy_J_per_m2": 0.47, "ceramic_surface_energy_mean_of_both_faces_J_per_m2": 3.72, "first_layer_above_highest_ceramic_atom_angstrom": 2.19, "first_layer_to_nearest_ceramic_atom": {"Pb–Nb": {"least_angstrom": 3.02, "mean_angstrom": 3.11}, "Pb–B": {"least_angstrom": 2.92, "mean_angstrom": 3.04}}, "in_the_top_angstrom_of_a_cell_of_the_bare_face": "1 Nb and 1 B", "area_angstrom2": 125.0, "film_principal_strains": [0.0426, 0.0255], "angle_as_laid_between_film_shortest_in_plane_bond_and_face_shortest_repeat_degrees": 29.6, "k_mesh": [4, 2, 1], "crystals": ["NbB is indexed in Cmcm, with a = 3.293 Å, b = 8.729 Å, c = 3.163 Å, as DFT relaxed it. It started from the Crystallography Open Database's entry 1511254, which PET-MAD relaxed first."], "structure_relaxed_by_PET_MAD": {"cell_angstrom": [[0.0, -6.326, 0.0], [19.758, -3.163, 0.0], [0.0, 0.0, 28.975]], "elements": ["Nb", "Nb", "Nb", "Nb", "Nb", "Nb", "Nb", "Nb", "Nb", "Nb", "Nb", "Nb", "B", "B", "B", "B", "B", "B", "B", "B", "B", "B", "B", "B", "B", "B", "B", "B", "B", "B", "B", "B", "B", "B", "B", "B", "Nb", "Nb", "Nb", "Nb", "Nb", "Nb", "Nb", "Nb", "Nb", "Nb", "Nb", "Nb", "Nb", "Nb", "Nb", "Nb", "Nb", "Nb", "Nb", "Nb", "Nb", "Nb", "Nb", "Nb", "B", "B", "B", "B", "B", "B", "B", "B", "B", "B", "B", "B", "B", "B", "B", "B", "B", "B", "B", "B", "B", "B", "B", "B", "Nb", "Nb", "Nb", "Nb", "Nb", "Nb", "Nb", "Nb", "Nb", "Nb", "Nb", "Nb", "Pb", "Pb", "Pb", "Pb", "Pb", "Pb", "Pb", "Pb", "Pb", "Pb", "Pb", "Pb", "Pb", "Pb", "Pb", "Pb", "Pb", "Pb", "Pb", "Pb", "Pb", "Pb", "Pb", "Pb", "Pb", "Pb", "Pb", "Pb", "Pb", "Pb", "Pb", "Pb", "Pb", "Pb", "Pb", "Pb", "Pb", "Pb", "Pb", "Pb", "Pb", "Pb", "Pb", "Pb"], "positions_angstrom": [[16.466, -3.955, 5.5], [13.172, -3.955, 5.5], [9.879, -3.955, 5.5], [6.586, -3.955, 5.5], [3.293, -3.955, 5.5], [16.466, -7.118, 5.5], [13.172, -7.118, 5.5], [9.879, -7.118, 5.5], [6.586, -7.118, 5.5], [3.293, -0.792, 5.5], [0.0, -0.792, 5.5], [0.0, -3.955, 5.5], [14.819, -5.536, 6.255], [11.526, -5.536, 6.255], [8.233, -5.536, 6.255], [4.94, -5.536, 6.255], [1.646, -5.536, 6.255], [14.819, -2.373, 6.255], [11.526, -2.373, 6.255], [8.233, -2.373, 6.255], [4.94, -2.373, 6.255], [1.646, -2.373, 6.255], [18.112, -5.536, 6.255], [18.112, -8.698, 6.255], [14.819, -3.954, 7.205], [11.526, -3.954, 7.205], [8.233, -3.954, 7.205], [4.94, -3.954, 7.205], [1.647, -3.954, 7.205], [14.819, -7.117, 7.205], [11.526, -7.117, 7.205], [8.233, -7.117, 7.205], [4.94, -0.791, 7.205], [1.647, -0.791, 7.205], [18.112, -3.954, 7.205], [18.112, -7.117, 7.205], [16.465, -5.535, 7.985], [13.172, -5.535, 7.985], [9.879, -5.535, 7.985], [6.586, -5.535, 7.985], [3.293, -5.535, 7.985], [16.465, -8.698, 7.985], [13.172, -2.372, 7.985], [9.879, -2.372, 7.985], [6.586, -2.372, 7.985], [3.293, -2.372, 7.985], [0.0, -2.372, 7.985], [0.0, -5.535, 7.985], [14.817, -3.953, 9.834], [11.526, -3.952, 9.841], [8.23, -3.952, 9.842], [4.937, -3.952, 9.838], [1.648, -3.953, 9.832], [14.822, -7.115, 9.838], [11.529, -7.115, 9.842], [8.233, -7.115, 9.841], [4.942, -7.115, 9.835], [1.653, -0.79, 9.827], [18.107, -3.953, 9.827], [18.112, -7.116, 9.831], [16.468, -5.536, 10.609], [13.179, -5.535, 10.621], [9.879, -5.535, 10.624], [6.58, -5.535, 10.621], [3.292, -5.534, 10.609], [16.468, -8.697, 10.609], [13.179, -2.372, 10.621], [9.88, -2.372, 10.624], [6.58, -2.372, 10.622], [3.292, -2.374, 10.61], [0.001, -2.371, 10.586], [0.001, -5.536, 10.587], [16.46, -3.955, 11.542], [13.174, -3.955, 11.558], [9.874, -3.954, 11.56], [6.573, -3.955, 11.559], [3.284, -3.955, 11.548], [16.478, -7.118, 11.548], [13.186, -7.118, 11.559], [9.886, -7.117, 11.561], [6.586, -7.118, 11.559], [3.3, -0.792, 11.543], [0.001, -0.792, 11.565], [0.001, -3.956, 11.531], [14.839, -5.533, 12.382], [11.535, -5.535, 12.383], [8.226, -5.54, 12.383], [4.924, -5.541, 12.384], [1.629, -5.55, 12.356], [14.838, -2.379, 12.384], [11.535, -2.376, 12.384], [8.227, -2.371, 12.383], [4.923, -2.369, 12.384], [1.627, -2.363, 12.358], [18.136, -5.529, 12.357], [18.135, -8.71, 12.356], [13.386, -10.278, 14.632], [13.126, -13.439, 14.604], [9.989, -10.274, 14.595], [16.867, -10.275, 14.58], [16.463, -13.434, 14.599], [22.661, -10.276, 14.603], [19.759, -13.432, 14.459], [26.134, -16.597, 14.646], [23.054, -13.44, 14.587], [29.534, -16.604, 14.605], [26.396, -13.434, 14.601], [14.175, -10.365, 17.778], [12.662, -7.257, 17.808], [10.521, -10.382, 17.783], [17.762, -10.38, 17.711], [16.223, -7.279, 17.812], [21.603, -10.399, 17.71], [19.718, -13.735, 17.661], [25.204, -10.366, 17.764], [23.183, -13.601, 17.799], [28.852, -10.411, 17.778], [26.732, -13.539, 17.813], [14.273, -12.571, 20.615], [12.477, -9.408, 20.615], [10.681, -6.245, 20.615], [17.866, -12.571, 20.615], [16.07, -9.408, 20.615], [21.458, -12.571, 20.615], [19.662, -9.408, 20.615], [25.051, -12.571, 20.615], [23.254, -9.408, 20.615], [28.643, -12.571, 20.615], [26.847, -9.408, 20.615], [14.273, -8.354, 23.475], [12.477, -11.516, 23.475], [10.681, -8.354, 23.475], [17.866, -8.354, 23.475], [16.07, -11.516, 23.475], [21.458, -8.354, 23.475], [19.662, -11.516, 23.475], [25.051, -14.679, 23.475], [23.254, -11.516, 23.475], [28.643, -14.679, 23.475], [26.847, -11.516, 23.475]]}, "structure_relaxed_by_DFT": {"cell_angstrom": [[0.0, -6.326, 0.0], [19.758, -3.163, 0.0], [0.0, 0.0, 28.975]], "elements": ["Nb", "Nb", "Nb", "Nb", "Nb", "Nb", "Nb", "Nb", "Nb", "Nb", "Nb", "Nb", "B", "B", "B", "B", "B", "B", "B", "B", "B", "B", "B", "B", "B", "B", "B", "B", "B", "B", "B", "B", "B", "B", "B", "B", "Nb", "Nb", "Nb", "Nb", "Nb", "Nb", "Nb", "Nb", "Nb", "Nb", "Nb", "Nb", "Nb", "Nb", "Nb", "Nb", "Nb", "Nb", "Nb", "Nb", "Nb", "Nb", "Nb", "Nb", "B", "B", "B", "B", "B", "B", "B", "B", "B", "B", "B", "B", "B", "B", "B", "B", "B", "B", "B", "B", "B", "B", "B", "B", "Nb", "Nb", "Nb", "Nb", "Nb", "Nb", "Nb", "Nb", "Nb", "Nb", "Nb", "Nb", "Pb", "Pb", "Pb", "Pb", "Pb", "Pb", "Pb", "Pb", "Pb", "Pb", "Pb", "Pb", "Pb", "Pb", "Pb", "Pb", "Pb", "Pb", "Pb", "Pb", "Pb", "Pb", "Pb", "Pb", "Pb", "Pb", "Pb", "Pb", "Pb", "Pb", "Pb", "Pb", "Pb", "Pb", "Pb", "Pb", "Pb", "Pb", "Pb", "Pb", "Pb", "Pb", "Pb", "Pb"], "positions_angstrom": [[16.466, -3.955, 5.5], [13.172, -3.955, 5.5], [9.879, -3.955, 5.5], [6.586, -3.955, 5.5], [3.293, -3.955, 5.5], [16.466, -7.118, 5.5], [13.172, -7.118, 5.5], [9.879, -7.118, 5.5], [6.586, -7.118, 5.5], [3.293, -0.792, 5.5], [0.0, -0.792, 5.5], [0.0, -3.955, 5.5], [14.819, -5.536, 6.255], [11.526, -5.536, 6.255], [8.233, -5.536, 6.255], [4.94, -5.536, 6.255], [1.646, -5.536, 6.255], [14.819, -2.373, 6.255], [11.526, -2.373, 6.255], [8.233, -2.373, 6.255], [4.94, -2.373, 6.255], [1.646, -2.373, 6.255], [18.112, -5.536, 6.255], [18.112, -8.698, 6.255], [14.819, -3.954, 7.205], [11.526, -3.954, 7.205], [8.233, -3.954, 7.205], [4.94, -3.954, 7.205], [1.647, -3.954, 7.205], [14.819, -7.117, 7.205], [11.526, -7.117, 7.205], [8.233, -7.117, 7.205], [4.94, -0.791, 7.205], [1.647, -0.791, 7.205], [18.112, -3.954, 7.205], [18.112, -7.117, 7.205], [16.465, -5.535, 7.985], [13.172, -5.535, 7.985], [9.879, -5.535, 7.985], [6.586, -5.535, 7.985], [3.293, -5.535, 7.985], [16.465, -8.698, 7.985], [13.172, -2.372, 7.985], [9.879, -2.372, 7.985], [6.586, -2.372, 7.985], [3.293, -2.372, 7.985], [0.0, -2.372, 7.985], [0.0, -5.535, 7.985], [14.821, -3.956, 9.856], [11.526, -3.956, 9.859], [8.23, -3.956, 9.859], [4.934, -3.956, 9.858], [1.645, -3.956, 9.851], [14.823, -7.118, 9.857], [11.527, -7.118, 9.858], [8.231, -7.119, 9.859], [4.936, -7.119, 9.857], [1.648, -0.793, 9.854], [18.11, -3.956, 9.853], [18.113, -7.119, 9.85], [16.47, -5.539, 10.626], [13.178, -5.538, 10.628], [9.878, -5.538, 10.629], [6.579, -5.539, 10.629], [3.287, -5.538, 10.628], [16.47, -8.7, 10.626], [13.178, -2.375, 10.628], [9.879, -2.375, 10.629], [6.579, -2.375, 10.629], [3.287, -2.377, 10.627], [-0.0, -2.373, 10.607], [-0.0, -5.54, 10.607], [16.457, -3.959, 11.555], [13.172, -3.958, 11.559], [9.873, -3.958, 11.557], [6.574, -3.959, 11.557], [3.281, -3.959, 11.55], [16.476, -7.121, 11.55], [13.183, -7.121, 11.556], [9.884, -7.121, 11.558], [6.586, -7.121, 11.561], [3.3, -0.796, 11.558], [-0.0, -0.796, 11.584], [-0.0, -3.958, 11.528], [14.83, -5.538, 12.394], [11.53, -5.539, 12.394], [8.227, -5.543, 12.394], [4.927, -5.546, 12.397], [1.628, -5.55, 12.382], [14.83, -2.381, 12.396], [11.531, -2.379, 12.393], [8.227, -2.375, 12.394], [4.927, -2.374, 12.396], [1.628, -2.37, 12.384], [18.13, -5.533, 12.382], [18.13, -8.711, 12.381], [13.343, -10.278, 14.637], [13.128, -13.439, 14.596], [9.965, -10.273, 14.593], [16.798, -10.28, 14.59], [16.45, -13.44, 14.582], [22.718, -10.283, 14.611], [19.759, -13.454, 14.45], [26.172, -16.604, 14.65], [23.07, -13.443, 14.572], [29.556, -16.602, 14.6], [26.394, -13.439, 14.595], [14.256, -10.398, 17.765], [12.534, -7.29, 17.758], [10.602, -10.388, 17.758], [17.799, -10.361, 17.734], [16.137, -7.274, 17.765], [21.512, -10.375, 17.748], [19.689, -13.712, 17.655], [25.056, -10.384, 17.746], [23.22, -13.632, 17.756], [28.731, -10.378, 17.746], [26.798, -13.619, 17.781], [14.288, -12.546, 20.524], [12.492, -9.383, 20.524], [10.695, -6.22, 20.524], [17.88, -12.546, 20.524], [16.084, -9.383, 20.524], [21.473, -12.546, 20.524], [19.676, -9.383, 20.524], [25.065, -12.546, 20.524], [23.269, -9.383, 20.524], [28.658, -12.546, 20.524], [26.861, -9.383, 20.524], [14.288, -8.328, 23.384], [12.492, -11.491, 23.384], [10.695, -8.328, 23.384], [17.88, -8.328, 23.384], [16.084, -11.491, 23.384], [21.473, -8.328, 23.384], [19.676, -11.491, 23.384], [25.065, -14.654, 23.384], [23.269, -11.491, 23.384], [28.658, -14.654, 23.384], [26.861, -11.491, 23.384]]}, "work_of_adhesion_is_capped": "The calculated work to part is larger than the metal's own work of cohesion, so the work of adhesion is the latter. The work to part is the interface's, and a margin of under about 0.1 J/m² doesn't settle which would break first.", "notes_on_the_results": {"warnings": ["The first layer's atoms have moved sideways against one another by 0.8 Å in rms, so that layer has turned or rearranged under the rest of the film, and the results are for that structure. In PET-MAD this placing takes 2.27 J/m² to part, against a median of 2.26 for all 16."]}, "run_times": ["search of a film's placings with PET-MAD (140 atoms): 113 s on 16 vCPUs (AMD EPYC).", "r²SCAN+rVV10 relaxation of a slab, 6 runs (44 to 140 atoms): 37 to 651 s each on 16 vCPUs (AMD EPYC)."]}